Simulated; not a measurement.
{"formula": "CoSe2", "space_group": "Pnnm", "property": "relaxed structure and formation energy", "method": {"name": "r²SCAN", "program": "dft", "known_error": "On magnetic metals in our tests, it missed measured formation enthalpies by 0.08 eV per atom and volumes by 2% on average. Its competing phases and elements may have used any of our builds. Put on one zero, their energies agreed within 0.13 meV per atom in nine of ten, but about one magnetic run in fifty ended in another state."}, "notes": ["A learned potential took the relaxation's first steps, and DFT finished it. No distortion of lower symmetry was looked for, except any that an order of spins or orbitals brings, so the crystal may be unstable against one.", "The hull is built from a list of measured and predicted phases of these elements, in the same method. Most of those were relaxed by a learned potential and then loosely by DFT, which in a few left the potential's cell as it was.", "In our tests the cohesive energies of 22 transition metals missed by 0.4 eV per atom on average, and a compound carries its elements' errors in proportion.", "The states at the Fermi level are averaged over about 0.1 eV.", "The formation energy is relative to ferromagnetic fcc Co (lower in r²SCAN than its usual form) and trigonal Se.", "Without a U, r²SCAN can turn an insulating sulfide or selenide with moments into a metal, as r²SCAN did GaV₄S₈ in our tests, though most such metals had no gap in HSE06 either.", "r²SCAN can give a metal moments that are too large, or that the real one lacks, and can choose the wrong order."], "values": {"formation_energy_eV_per_atom": -0.335, "energy_above_hull_meV_per_atom": 0, "cohesive_energy_eV_per_atom": 3.6, "band_gap_eV": 0.0, "states_at_fermi_level_per_eV_per_atom": 0.29, "unenhanced_sommerfeld_coefficient_mJ_per_K2_per_mol_of_atoms": 0.68, "density_g_per_cm3": 6.9, "volume_Å3_per_atom": 17.41, "magnetic_order": "ferromagnetic", "kind_of_order_is_decided_in_this_method": true, "net_moment_μB_per_formula_unit": 1.0, "dimensions_of_bonding": 3, "is_polar": false, "nearest_neighbours_Å": {"Co–Se": 2.42}, "neighbours": {"Co": "6 Se (2 at 2.42 and 4 at 2.44 Å) [CoSe₆ octahedron, angles 83 to 97°]", "Se": "3 Co (1 at 2.42 and 2 at 2.44 Å) and 1 Se at 2.48 Å"}, "shortest_distances_of_other_pairs_Å": {"Co–Co": 3.66}, "lowest_mixture_of_other_formulas": [{"formula": "Co5Se8", "space_group": "F-43m", "share_of_atoms": 0.542, "formation_energy_eV_per_atom": -0.318, "structure_is_from": "Alexandria"}, {"formula": "Co3Se8", "space_group": "R-3", "share_of_atoms": 0.458, "formation_energy_eV_per_atom": -0.264, "structure_is_by_analogy": true}], "energy_above_that_mixture_meV_per_atom": -43}, "measured": ["Measured on CoSe2 (phase not stated): Sommerfeld coefficient 3.67 mJ/(K²·mol of atoms) (polycrystal).", "Measured on CoSe2 (Pa-3): band gap 0 eV (a metal, no gap).", "Measured on CoSe2 (phase not stated): band gap 0 eV (a metal, no gap).", "Measured: density 7.23 g/cm³ (hastite (marcasite type)).", "Measured: density 7.22 g/cm³ (hastite, calculated from X-ray cell).", "Measured on CoSe2 (Pa-3): formation enthalpy -0.3645 eV/atom (298.15 K, selected mean of calorimetric and electrochemical cell values).", "Measured on CoSe2 (Pa-3): formation enthalpy -92.5 kJ/mol (298.15 K, from cell measurements at 343 to 431 K, electrochemical cell).", "Measured on CoSe2 (phase not stated): formation enthalpy -118.4 kJ/mol (298.15 K, direct synthesis calorimetry).", "Measured on CoSe2 (Pa-3): volume 16.76 Å³/atom (diffraction)."], "structure": {"cell": {"a": 4.859, "b": 5.875, "c": 3.659}, "sites": [["Co", "2a", 0, 0, 0], ["Se", "4g", 0.2055, 0.3749, 0]], "relaxed_in": "r²SCAN", "before_relaxation": {"source": "a calculated one from the Materials Project", "space_group": "Pnnm", "cell": {"a": 4.855, "b": 5.88, "c": 3.656}, "sites": [["Co", "2a", 0, 0, 0], ["Se", "4g", 0.2055, 0.3751, 0]]}}, "notes_on_the_results": {"notes": ["Through its 6 Se, Co shares edges with 2 Co, and corners with 8 Co (Co–Se–Co 121°).", "Another structure of this formula, a measured one (COD 9012536) in space group Pa-3, lies 10 meV per atom above the crystal.", "The relaxed crystal is itself among the listed phases, one from the Materials Project, and the Materials Project or the COD lists a sample in its space group.", "Its electrons could fill whole bands, but these overlap the next by at least 1.42 eV."]}, "run_times": {"relaxation_and_ground_state": ["r²SCAN single point, 15 runs (6 atoms): from 7 s (90 k-points, spin-polarised) to 30 s (360 k-points, spin-polarised, light settings) on 4 vCPUs (AMD EPYC), summing to 4.7 min.", "r²SCAN single point, 14 runs (spin-polarised): from 8 s (12 atoms, 216 k-points, light settings) to 50 s (24 atoms, 240 k-points) on 16 vCPUs (AMD EPYC), summing to 3.7 min.", "r²SCAN relaxation, 5 runs (spin-polarised): from 13 s (6 atoms, 360 k-points, 6 steps) to 73 s (24 atoms, 240 k-points, 4 steps) on 16 vCPUs (AMD EPYC), summing to 2.9 min.", "r²SCAN relaxation (6 atoms, 360 k-points, spin-polarised, 11 steps): 2.5 min on 16 vCPUs (AMD EPYC).", "r²SCAN single point with band energies, 2 runs (6 atoms, 840 k-points, spin-polarised): 10 s (bands at 31 k-points) and 18 s (bands at 345 k-points) on 16 vCPUs (AMD EPYC).", "Together these used 2.9 vCPU-hours."]}}